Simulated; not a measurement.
{"formula": "BaPdTeO6", "space_group": "P312", "property": "point defect", "of": {"defect": "Ba vacancy"}, "method": {"name": "r²SCAN supercell at one k-point, searched from several starting structures in PBEsol, corrected for its size, and set against HSE06's band edges", "program": "VASP 6.6.1, with our DFT code for the band edges and the permittivity, and pydefect 0.10.1 for the correction", "known_error": "This sort of defect wasn't checked systematically, but donors' levels deeper than 0.1 eV were 0.4 eV from measured ones on average, and anion vacancies' 0.6 eV, and localised holes were up to 0.8 eV too deep; formation energies were 0.5 eV off for Schottky and Frenkel pairs, nearly all in halides, and a like calculation of neutral oxygen vacancies was 0.8 eV off."}, "notes": ["Charges from +2 to −2 were calculated, in a supercell of 72 atoms whose images lie 10.4 Å apart. There, at one mean-value k-point, away from Γ, VASP relaxed 21 defect structures with PBEsol, and then, with r²SCAN, the best at each charge that the defect held. A relaxation stops, often at its first step in the second functional, once it is predicted to gain under 4 meV more in the first or 8 meV in the second, and that gain is counted. One that runs out of steps may have up to 50 meV left. The size correction (after Kumagai and Oba) uses a static permittivity of 7.7 to 11.4 by axis.", "Only the nearest neighbours are listed, so longer bonds may be left out. In such a compound of Pd, HSE06's gap may be too wide as well as too narrow, and the levels' depths err with it. The edges' error also passes into the formation energies of charged states, and of those with a shallow or localised carrier.", "The remaining notes are on the crystal's structure and ground state.", "In our tests on compounds of Rh, Ir, Pd, Pt or Au with oxygen or a halogen, the gap in r²SCAN was typically 30 to 50% narrower than HSE06's, which may itself be too wide."], "caution": "Some of these results are doubtful; see the notes after them.", "values": {"host_band_gap_eV": 3.32, "stable_charges": null, "transition_levels": [{"charges": "0/-1", "above_valence_band_eV": null, "below_conduction_band_eV": null}, {"charges": "-1/-2", "above_valence_band_eV": 0.94, "below_conduction_band_eV": 2.38, "kind": "hole localised at the defect"}], "formation_energy_with_fermi_level_at_valence_band_top_eV": {"+2": 4.96, "0": null, "-1": 5.96, "-2": 6.9}, "formation_energy_with_fermi_level_in_mid_gap_eV": 3.58, "growth_for_these_energies": {"chemical_potentials_from_elements_at_0_K_eV": {"Ba": -6.78}, "in_equilibrium_with": ["solid BaTeO₄ from the Materials Project", "solid PdO from the Materials Project", "solid BaTe₂O₆ from the Materials Project"]}, "opposite_growth": {"chemical_potentials_from_elements_at_0_K_eV": {"Ba": -6.07}, "in_equilibrium_with": ["solid BaTeO₄ from the Materials Project", "solid PdO from the Materials Project", "solid Ba₃Te₂O₉ from the Materials Project"], "adds_to_formation_energy_eV": 0.7}, "unpaired_electrons": {"-1": 1, "-2": 0}, "capture_of_a_carrier": {"charge_before": -1, "captures": "electron", "zero_phonon_line_eV": 2.38, "relaxation_energy_eV": 0.58, "mean_phonon_energy_meV": 57, "huang_rhys_factor": 10.1, "classical_barrier_to_nonradiative_capture_eV": 1.39, "emission_peak_if_radiative_eV": 1.8, "emission_width_at_300_K_eV": 0.48}}, "structure": {"cell": {"a": 5.22, "c": 5.841}, "sites": [["Ba", "1a", 0, 0, 0], ["Pd", "1d", "1/3", "2/3", 0.5], ["Te", "1f", "2/3", "1/3", 0.5], ["O", "6l", 0.3798, 0.0095, 0.6873]], "relaxed_in": "r²SCAN", "starting_structure": "a calculated one from the Alexandria database"}, "ground_state": {"method": "r²SCAN", "program": "our DFT code", "energy_above_hull_meV_per_atom": 0, "magnetic_order": "none"}, "notes_on_the_results": {"notes": ["Aligned by the mean electrostatic potential, HSE06's valence-band top lies 0.96 eV below r²SCAN's, and its conduction-band bottom 0.40 eV above r²SCAN's, whose gap is 1.97 eV with the supercell's settings. These values leave out spin–orbit coupling, which narrows the ground state's gap by 0.05 eV. Unless it is said below, a deep level stays put while those edges move, so its depth changes by that edge's shift.", "At the level (−1/−2) the hole is localised on and around one Pd (one with 6 O neighbours). Its energy is taken from the orbital that it empties, in the distorted cell with that orbital filled, since r²SCAN would spread it out, and moves with the valence-band top from r²SCAN to HSE06.", "At a charge of −2, its 6 nearest O (at first 2.68 Å away) move by under 0.05 Å on average. At a charge of +2, one O atom nearby moves 1.3 Å, and then has 1 O at 1.47 Å, while 5 other O atoms move 0.7 to 1.3 Å, and 4 atoms have between them formed 2 O–O bonds of 1.47 Å. At a charge of −1 the defect has the localised hole. 36% of its orbital is on one Pd, with 43% in all on two O nearby. The Pd's 6 bonds to O, of 1.99 to 2.03 Å, shorten by between 0.00 and 0.07 Å.", "At a charge of 0 it or the atoms near it can rearrange, but the best such structure that was found misses being stable by 0.47 eV where it comes nearest: one O atom nearby moves 1.3 Å, and then has 1 O at 1.47 Å, while 2 other O atoms move 0.7 to 0.8 Å.", "By these energies the crystal can't form from O₂ at 1000 K and 1 bar (−1.10 eV for O), so the growth that needs the least of that gas is taken, whether or not it is the best.", "At a charge of −1 the defect can capture an electron from the conduction-band bottom, which frees 2.38 eV. The atoms then move, by 2.0 amu^½ Å in mass-weighted distance, and give 0.58 eV to phonons, so the emission peaks at 1.80 eV. Of that relaxation, 0.18 eV is the correction for the cell's size, mostly for the ions' polarisation beyond it. The motion and its forces are only those within the cell. By the forces that set off that motion, the phonons' mean energy is 57 meV, and so the Huang–Rhys factor is 10. That makes the band 0.43 eV wide at half its height in the cold, and 0.48 eV at 300 K. The two states' parabolas cross 1.4 eV up, which is the classical barrier to capture without light. Any error in HSE06's gap passes into these energies. Stiff modes rule the phonons' mean energy, so the Huang–Rhys factor is a lower bound. The electron is taken from its band's edge, though by this method it first traps itself in this crystal, by 0.69 eV, which would lower the zero-phonon line by as much. In our tests in GaN, this method's emission peaks were 0.15 to 0.9 eV too low.", "At a charge of +2 at least one starting structure didn't settle, or rearranged the whole cell, and is left out. At a charge of 0 or above, the vacancy's holes can bond the anions around it in many ways. So further starting structures brought those anions together, or moved one towards the empty site. The most promising new structures, if any, were also relaxed in r²SCAN, and count where it finds them clearly lower. A still lower one isn't ruled out.", "These further numbers aren't settled. A state at a charge of +1 isn't counted, since this method can't put a further, loosely held hole on the same footing as the trapped first one. If it is counted, then by r²SCAN's own states, at +2, +1, 0, −1 and −2, without the trapped one, (+2/−2) lies 0.48 eV above the valence-band top, the metastable (0/−1) lies 0.51 eV above the valence-band top and the metastable (+2/+1) lies 0.84 eV above the valence-band top. A carrier in a wide orbital is counted from its band edge there, and moves with it from r²SCAN to HSE06. The energy of so spread a hole depends on the cell. At its one k-point, the perfect crystal's highest filled level lies 0.06 eV below the valence-band top.", "By this method a hole also traps itself in the perfect crystal, by 0.37 eV, so no more than the rest of its depth binds it to the defect. Whether a charge more positive than 0 is stable isn't known, since that turns on an energy that this method can't give.", "These numbers aren't settled, and are only for information. The charges that came out stable are +2, −1 and −2. With the Fermi level at the valence-band top, the formation energy came out at 5.72 eV or less at a charge of 0. A bound isn't a run's energy, but that of the next charge with a weakly bound carrier added. Counted from the valence-band top, the runs put the level (+2/−1) at 0.33 eV."]}, "run_times": {"this_property": ["Our DFT code, r²SCAN single point (9 atoms, 81 k-points): 12 s on 4 vCPUs (Intel Xeon).", "Our DFT code, HSE06 single point with band energies (9 atoms, 81 k-points, bands at 1 k-point): 19 s on 16 vCPUs (AMD EPYC).", "Our DFT code, r²SCAN single point with band energies (9 atoms, 180 k-points, bands at 4 k-points): 16 s on 4 vCPUs (Intel Xeon).", "Our DFT code, r²SCAN DFPT Γ-point phonons, permittivity and Born charges with their ground state (9 atoms, 5×5×5 k-mesh, further k-points of its own for the field's response): 25 s on 16 vCPUs (AMD EPYC).", "pydefect, finite-size charge corrections, 22 runs: 2 to 3 s each on 4 vCPUs (Intel Xeon), summing to 46 s.", "Its runs, timed or not, include those on the perfect crystal, and any on an element, but not those behind its hull of competing phases."]}}